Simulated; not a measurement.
{"subject": "Segregation of Ti to the coincidence interface of Ir(111) with N-terminated wurtzite AlN(000-1)", "series": ["Guests at the coincidence interface of Ir(111) with N-terminated wurtzite AlN(000-1), in which the guest changes", "Ti at the interfaces of Ir (fcc), in which the other material or the faces that meet changes"], "method": "Plane-wave PAW r²SCAN, at a cutoff of 570 eV, with no spin–orbit coupling, zero-point energy or entropy. The periodic cell has 141 sites and one guest for every 0.77 nm² of the interface, 9.4 Å from its images. Its size is fixed, and its second interface, whose atoms are held, is 13.2 Å away across the Ir. The learned potential PET-MAD proposed forms at the interface from 18 starts. r²SCAN relaxed 5 of those forms, mostly the likeliest to be lowest. The perfect crystal, in a cell of 108 sites, was searched likewise. The starts had the guest both on sites and in holes, and an atom that it replaces goes to the perfect crystal. A guest beside a vacancy wasn't tried, and a large one may lie lower there. Nor was it tried on the sites of the AlN or inside that, where it may lie lower. Relaxations ran to 0.015 eV/Å, looser than the program's default, on 6 k-points with a Gaussian smearing of 0.25 eV. Each energy is a single point on 31 k-points, at a smearing of 0.15 eV, with a search for lower electronic states, extrapolated to no smearing. In those the program solves a few k-points and interpolates to the rest, which isn't its default, and the search's trials take a coarser mesh. The other cells' meshes are about as dense. The other methods are such single points on r²SCAN's lowest structures, scaled to their own volume of Ir: PBEsol (480 eV, lengths × 0.9959) and RPBE (480 eV, lengths × 1.011). Neighbours are an element's atoms up to 1.25 times as far as its nearest. A segregation energy is a form's energy less that of the guest's lowest form in the perfect crystal, so a negative one means that the interface binds it. Whether the guest would dissolve or precipitate isn't tested.", "known_errors": "In our tests on 6 cases at interfaces, twice the area moved the lowest segregation energy by 0.04 eV on average (8% of the mean size, and at most 0.11 eV), and the change in the work of separation by 0.07 eV on average (8% of the mean size, and at most 0.18 eV). Harder searches on other potentials found a form over 0.05 eV lower, in the bulk or at the interface, in none of 20 random cases, and on the faces in 4 of 20. None of those tests had a compound wire or SiO2. ", "lab_check": "Too few measurements could be compared to pass or fail our segregation energies at interfaces. Against the only one, a loosely measured enthalpy at Al's interface with Al₂O₃, r²SCAN bound the guest too weakly, by 57% of the measured size.", "clean_interface": {"method": "r²SCAN", "surface_cells_of_wire_and_partner": [4, 3], "angle_between_their_shortest_lattice_vectors_deg": 30.0, "wire_strain_percent": 0, "partner_principal_strains_percent": [1.0, 1.0], "wire_thickness_A": 13.2, "partner_thickness_A": 10.2, "wire_atoms_in_a_full_layer": 12, "wire_atoms_added_at_the_interface": -3, "wires_outer_layers": [{"atoms": 9, "spacing_from_the_partners_first_layer_A": 2.0}], "pairs_across_the_interface": {"Ir-Al": {"shortest_A": 3.0, "within_3.14_A": {"pairs_per_nm2": 23.4, "mean_A": 3.01}}, "Ir-N": {"shortest_A": 2.09, "within_2.54_A": {"pairs_per_nm2": 11.7, "mean_A": 2.09}}}, "work_of_separation_J_m2": 4.18, "parted_face": "The faces keep the interface's own arrangement or number of atoms, so they aren't both perfect.", "work_of_adhesion_against_a_perfect_face_J_m2": 3.05, "work_of_parting_one_layer_within_the_wire_J_m2": 5.05, "found_by": "learned potentials' searches over translations and the number of the wire's atoms, with the lowest forms relaxed in r²SCAN. The orientation and termination were chosen, and the interface was kept sharp."}, "in_the_perfect_crystal": [{"form": "in place of Ir", "r²SCAN": {"site_without_the_guest": {"neighbours": "12 Ir at a mean 2.72 Å", "Voronoi_volume_A3": 14.2}, "guest_to_neighbours_A": {"Ir": [2.7, 2.7, 2.7, 2.7, 2.7, 2.7, 2.7, 2.71, 2.71, 2.71, 2.71, 2.71]}, "guest_Voronoi_volume_A3": 14.0, "largest_move_of_the_host_A": 0.03, "guest_Bader_charge_e": 1.62}}], "at_the_interface": [{"form": "interstitial, 1.0 Å from the plane", "such_places_per_nm2": 3.91, "r²SCAN": {"nearest_site_of_the_clean_cell_A": 2.44, "guest_to_neighbours_A": {"Ir": [2.58, 2.58, 2.58, 2.65, 2.65, 2.65, 2.94, 2.94, 2.95], "Al": [2.67], "N": [2.7, 2.7, 2.7]}, "guest_Voronoi_volume_A3": 13.9, "largest_move_of_the_host_A": 0.23, "guest_Bader_charge_e": 1.63, "segregation_energy_eV": -0.4}}, {"form": "in place of Ir, 1.0 Å from the plane (the roomiest site)", "such_places_per_nm2": 11.72, "r²SCAN": {"site_without_the_guest": {"neighbours": "1 N at a mean 2.09 Å and 7 Ir at a mean 2.71 Å", "Voronoi_volume_A3": 15.9}, "guest_to_neighbours_A": {"N": [1.99], "Ir": [2.51, 2.7, 2.74, 2.75, 2.79, 2.84, 2.93]}, "guest_Voronoi_volume_A3": 16.0, "largest_move_of_the_host_A": 0.05, "guest_Bader_charge_e": 1.71, "segregation_energy_eV": -0.18}}, {"form": "in place of Ir, 3.1 Å from the plane", "such_places_per_nm2": 11.72, "r²SCAN": {"site_without_the_guest": {"neighbours": "11 Ir at a mean 2.71 Å", "Voronoi_volume_A3": 15.0}, "guest_to_neighbours_A": {"Ir": [2.45, 2.66, 2.67, 2.67, 2.75, 2.75, 2.76, 2.76, 2.81, 2.85, 2.85]}, "guest_Voronoi_volume_A3": 15.3, "largest_move_of_the_host_A": 0.11, "guest_Bader_charge_e": 1.63, "segregation_energy_eV": 0.03}}, {"form": "in place of Ir, 3.1 Å from the plane (the tightest site)", "such_places_per_nm2": 3.91, "r²SCAN": {"site_without_the_guest": {"neighbours": "12 Ir at a mean 2.71 Å", "Voronoi_volume_A3": 14.0}, "guest_to_neighbours_A": {"Ir": [2.61, 2.61, 2.61, 2.68, 2.68, 2.68, 2.74, 2.74, 2.74, 2.78, 2.78, 2.78]}, "guest_Voronoi_volume_A3": 13.9, "largest_move_of_the_host_A": 0.04, "guest_Bader_charge_e": 1.62, "segregation_energy_eV": 0.23}}, {"form": "on a site of Ir, whose atom it has pushed into a hole, 1.0 Å from the plane", "such_places_per_nm2": 11.72, "r²SCAN": {"site_without_the_guest": {"neighbours": "1 N at a mean 2.09 Å and 7 Ir at a mean 2.71 Å", "Voronoi_volume_A3": 15.9}, "guest_off_that_site_A": 0.35, "guest_to_neighbours_A": {"N": [2.13], "Ir": [2.53, 2.61, 2.63, 2.72, 2.76, 2.78, 2.85, 2.86], "Al": [2.93, 2.95, 3.5]}, "guest_Voronoi_volume_A3": 14.2, "largest_move_of_the_host_but_for_the_pushed_atom_A": 0.18, "guest_Bader_charge_e": 1.65, "segregation_energy_eV": 0.37}}], "lowest_form": {"segregation_energy_eV": {"r²SCAN": -0.4, "PBEsol": -0.66, "RPBE": -0.28}, "agreement": "The methods agree on the sign. In r²SCAN, PBEsol and RPBE the interface binds the guest. They span 0.38 eV, or 58% of the largest."}, "cohesion": {"method": "The cell is parted between its two materials by 13 Å of vacuum, with a dipole correction, and relaxed. The change in the work of separation is the guest's energy on the faces less that in its lowest form at the interface (Rice and Wang's measure), so a positive one strengthens it and a negative one embrittles it. This is ideal brittle parting, with no plasticity, and it matters only as far as the guest gathers there. r²SCAN relaxed 3 of the potential's forms on the faces. The two materials stay joined at the cell's second interface.", "lab_check": "This sort missed its lab check, of the sign of a guest's effect on adhesion. With the guest in the lowest form that counted on either face, r²SCAN (in some cases r²SCAN+rVV10) had the right sign in 12 of 13 cases where it lowers a measured adhesion, and in 6 of 11 where it raises one (3 of 11 before we found values on oxides' faces unsound, and stopped counting them). With the guest kept on the wire's face those were 9 of 13 and 9 of 11. Most of the measurements are loose, and a bare face can be far more reactive than a real one.", "doubts": ["Some of these results are doubtful; see the notes after them."], "with_the_guest_on_the_face_of_the_wire": {"form": "added, in the outermost plane of the face of Ir", "r²SCAN": {"guest_to_neighbours_A": {"Ir": [2.67, 2.67, 2.67, 2.72, 2.72, 2.72, 2.73, 2.73, 2.73]}, "largest_move_of_the_host_A": 0.12, "guest_Bader_charge_e": 1.62, "change_in_work_function_eV": 0.01, "segregation_energy_eV": -1.91}, "change_in_work_of_separation_eV_per_guest": {"r²SCAN": -1.52, "PBEsol": -1.45, "RPBE": -1.41}, "at_this_coverage": {"r²SCAN": {"J_m2": -0.32, "percent_of_the_clean_work": -7.6}}, "agreement": "The methods agree on the sign. In r²SCAN, PBEsol and RPBE it lowers the work of this parting, which isn't the easiest. They span 0.11 eV, or 7% of the largest."}, "with_the_guest_on_the_face_of_the_other_material": {"form": "added, 1.1 Å beyond the outermost plane of the face of AlN", "r²SCAN": {"guest_to_neighbours_A": {"N": [1.86, 1.88, 1.88]}, "largest_move_of_the_host_A": 0.36, "guest_Bader_charge_e": 1.88, "change_in_work_function_eV": -1.02, "segregation_energy_eV": -2.24}, "change_in_work_of_separation_eV_per_guest": {"r²SCAN": -1.84, "PBEsol": -2.71, "RPBE": -2.39}, "at_this_coverage": {"r²SCAN": {"J_m2": -0.38, "percent_of_the_clean_work": -9.2}}, "agreement": "The methods agree on the sign. In r²SCAN, PBEsol and RPBE it lowers the work of separation of the interface. They span 0.87 eV, or 32% of the largest."}, "notes_on_the_results": {"doubts": ["In r²SCAN, PBEsol and RPBE, on the faces, the cell without the guest is magnetic, and the guest can change its moments.", "So its faces are metastable, and the value of a guest that disturbs them is unsure by up to about 1.0 eV."]}}, "structure": {"about": "The lowest form at the interface, relaxed in r²SCAN, in Å, from the guest outwards. The interface is normal to z.", "cell": [[8.156, 4.709, 0.0], [-8.156, 4.709, 0.0], [0.0, 0.0, 23.453]], "atoms": "Ti 0.00 0.00 0.00; Ir 1.29 2.24 -0.01; Ir 1.29 -2.23 -0.01; Ir -2.58 -0.01 -0.01; Ir 1.36 0.75 -2.15; Ir -1.34 0.80 -2.15; Ir -0.03 -1.56 -2.15; Al 0.00 0.00 2.67; N 0.89 1.55 2.01; N -1.80 -0.01 2.01; N 0.90 -1.55 2.01; Ir -1.46 2.55 -0.01; Ir 2.94 -0.02 -0.01; Ir -1.48 -2.55 -0.01; Ir 0.00 3.16 -2.13; Ir -2.74 -1.59 -2.13; Ir 2.74 -1.58 -2.13; Al 2.72 1.56 2.53; Al -2.71 1.57 2.53; Al -0.01 -3.14 2.53; Al 0.00 3.13 2.56; Al 2.72 -1.57 2.56; Al -2.72 -1.57 2.56; N -1.79 3.11 1.99; N 3.59 -0.01 1.99; N -1.80 -3.11 1.99; N 0.00 0.00 4.50; Ir -0.01 1.57 -4.37; Ir 1.36 -0.78 -4.37; Ir -1.35 -0.79 -4.37; Ir 2.70 3.15 -2.15; Ir -4.08 0.76 -2.15; Ir 4.10 0.80 -2.15; Ir -4.19 2.15 -0.01; Ir -4.20 -2.16 -0.01; N -4.51 -1.60 2.00; N -4.52 1.60 2.00; Al 0.92 1.58 5.04; Al -1.83 0.00 5.04; Al 0.91 -1.59 5.04; Ir 2.73 1.58 -4.40; Ir -2.74 1.57 -4.40; Ir 0.00 -3.16 -4.40; N 2.71 1.57 4.44; N -2.72 1.56 4.44; N 0.00 -3.14 4.44; N 0.00 3.13 4.46; N 2.71 -1.57 4.46; N -2.72 -1.57 4.46; Al 5.44 0.00 2.43; Al -5.44 0.00 2.44; Ir 5.41 -1.56 -2.15; Ir -1.36 3.93 -4.37; Ir 1.37 3.92 -4.38; Ir -4.08 -0.78 -4.38; Ir 2.71 -3.14 -4.38; Ir 4.08 -0.79 -4.38; Al 3.63 0.00 5.00; Al -1.82 3.14 5.00; Al -1.81 -3.15 5.00; Ir 0.00 0.00 -6.61; Al -4.53 1.56 5.00; Al -4.54 -1.57 5.00; N 5.44 0.00 4.38; N -5.44 0.00 4.38; Ir 2.70 0.00 -6.58; Ir -1.36 2.34 -6.58; Ir -1.35 -2.35 -6.58; Ir 1.37 2.36 -6.58; Ir -2.73 0.00 -6.58; Ir 1.36 -2.37 -6.58; Ir 5.43 1.57 -4.37; Ir -6.78 0.79 -2.15; N 0.92 1.57 6.92; N -1.82 0.01 6.92; N 0.90 -1.58 6.92; Ir 6.80 0.76 -2.15; Al 0.00 0.00 7.48; N -7.29 0.00 2.00; N 3.62 0.01 6.90; N -1.82 3.13 6.90; N -1.81 -3.15 6.90; Ir -7.93 0.00 -0.01; Ir 4.08 -2.34 -6.59; Ir 4.08 2.34 -6.59; Al 0.00 3.14 7.47; Al 2.72 -1.57 7.47; Al -2.72 -1.58 7.47; Al 2.72 1.57 7.51; Al -2.72 1.57 7.51; Al 0.00 -3.15 7.51; N -4.53 1.56 6.90; N -4.54 -1.58 6.90; Ir 5.44 0.00 -6.61; Ir -5.44 0.00 -6.61; Al -7.24 0.00 5.00; Ir 1.35 0.79 -8.80; Ir 0.01 -1.58 -8.80; Ir -1.37 0.77 -8.81; Al 5.44 0.00 7.48; Al -5.44 0.00 7.48; Ir 0.00 3.14 -8.79; Ir 2.72 -1.57 -8.79; Ir -2.72 -1.57 -8.79; N 0.00 0.00 9.36; Ir 4.06 0.77 -8.81; Ir -2.71 3.13 -8.81; Ir -1.36 -3.91 -8.81; Ir 2.73 3.13 -8.81; Ir -4.08 0.79 -8.81; N 0.00 3.14 9.35; N 2.72 -1.57 9.35; N -2.72 -1.57 9.35; N 2.72 1.57 9.44; N -2.72 1.57 9.44; N 0.00 -3.14 9.44; N -7.25 0.01 6.90; Al 0.87 1.57 10.00; Al 0.92 -1.54 10.00; Al -1.80 -0.03 10.00; Ir 8.14 0.00 -6.59; Al -1.80 3.16 10.00; Al 3.64 -0.03 10.00; Al -1.85 -3.14 10.00; N 5.43 0.00 9.36; N -5.44 0.00 9.36; Al -4.52 -1.54 10.00; Al -4.57 1.57 10.00; Ir 0.01 1.57 -11.00; Ir 1.35 -0.80 -11.00; Ir -1.37 -0.77 -11.00; Ir -6.81 0.77 -8.81; Ir 2.72 1.57 -11.01; Ir -2.72 1.57 -11.01; Ir 0.00 -3.14 -11.01; Ir -1.37 3.91 -11.00; Ir 4.06 -0.77 -11.00; Ir -2.70 -3.14 -11.00; Ir -4.09 -0.80 -11.00; Al -7.24 -0.03 10.00; Ir -5.42 1.57 -11.00; Ir -6.81 -0.77 -11.00"}, "run_times": ["relaxations with the learned potential PET-MAD, which propose the guest's sites, 3 runs (108 to 141 atoms): 176 to 248 s each on 16 vCPUs (AMD EPYC).", "r²SCAN relaxation, 11 runs (108 to 142 atoms): 135 to 649 s each on 8 vCPUs (AMD EPYC, AMD EPYC 9755).", "r²SCAN single point, with a search for lower electronic states, in the DFT code, 7 runs (108 to 142 atoms): 302 to 1,584 s each on 16 vCPUs (AMD EPYC, Intel Xeon, Intel Xeon 6975P-C).", "r²SCAN single point, with a search for lower electronic states, in the DFT code, 2 runs (108 to 141 atoms): 42 to 128 s each on one H200.", "PBEsol stresses of the perfect crystal, for its lattice, in the DFT code (1 atoms): 5 s on 16 vCPUs (AMD EPYC).", "PBEsol single point, with a search for lower electronic states, in the DFT code, 3 runs (108 to 142 atoms): 157 to 433 s each on 16 vCPUs (AMD EPYC, Intel Xeon, Intel Xeon 6975P-C).", "PBEsol single point, with a search for lower electronic states, in the DFT code, 2 runs (108 to 141 atoms): 21 to 81 s each on one H200.", "RPBE stresses of the perfect crystal, for its lattice, in the DFT code (1 atoms): 5 s on 16 vCPUs (AMD EPYC).", "RPBE single point, with a search for lower electronic states, in the DFT code, 3 runs (108 to 142 atoms): 113 to 339 s each on 16 vCPUs (AMD EPYC).", "RPBE single point, with a search for lower electronic states, in the DFT code, 2 runs (108 to 141 atoms): 22 to 77 s each on one H200.", "r²SCAN relaxation (141 atoms): 1,514 s on 16 vCPUs (Intel Xeon).", "r²SCAN relaxation, 5 runs (141 to 142 atoms): 54 to 80 s each on one H100.", "r²SCAN single point, with a search for lower electronic states, in the DFT code, 2 runs (142 atoms): 96 to 134 s each on one H100.", "PBEsol single point, with a search for lower electronic states, in the DFT code, 2 runs (142 atoms): 40 to 89 s each on one H100.", "RPBE single point, with a search for lower electronic states, in the DFT code, 2 runs (142 atoms): 44 to 94 s each on one H100."]}